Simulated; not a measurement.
{"formula": "RbAuI3", "space_group": "C2/m", "property": "the gap in a hybrid whose exact exchange follows the crystal's screening at every distance", "method": {"name": "a range-separated dielectric-dependent hybrid, starting from the crystal as relaxed in r²SCAN+rVV10", "program": "dft", "run_in": "DD-RSH-CAM", "by_quantity": ["band gap: DD-RSH-CAM; without spin–orbit coupling, which may invert its bands"], "in_general": "DD-RSH-CAM (Chen et al., 2018, Phys. Rev. Materials 2, 073803) has full exact exchange at short range, and at long range a share 1/ε∞, by r²SCAN. Elements beyond Ni bring spin–orbit coupling, except beside some lanthanides. Zero-point motion is omitted. On 37 semiconductors without O or Cu, at measured cells, its mean error was 0.16 eV, and plain HSE06's 0.22. Many oxides' gaps are 0.5 to 1 eV too wide. The DFT code gives the permittivity, the screening and the levels. Our own scripts fit the range, and find the band edges, taking levels between the k-mesh's points from a like hybrid of shorter range.", "caveats": ["Where a band edge is made of d levels whose shell isn't full, DD-RSH-CAM's gap can be far too wide: by 1 to 3 eV in the monoxides from MnO to NiO (Liu et al., 2020, J. Phys.: Condens. Matter 32, 015502). In our tests it is 0.7 eV too wide in TiO₂, whose shell is empty, and in LiCoO₂, whose cobalt has no moment, it is 6.5 eV where HSE06 gives 4.2."]}, "notes": ["Where a band edge is made of d levels whose shell isn't full, DD-RSH-CAM's gap can be far too wide: by 1 to 3 eV in the monoxides from MnO to NiO (Liu et al., 2020, J. Phys.: Condens. Matter 32, 015502). In our tests it is 0.7 eV too wide in TiO₂, whose shell is empty, and in LiCoO₂, whose cobalt has no moment, it is 6.5 eV where HSE06 gives 4.2."], "caution": "Some of these results are doubtful; see the notes after them.", "values": {"band_gap_by_DD-RSH-CAM_in_eV": null, "excess_of_the_least_direct_gap_over_the_band_gap_by_DD-RSH-CAM_in_eV": null, "electronic_permittivity_by_r²SCAN": 8.91, "inverse_range_of_the_screening_in_Å⁻¹": 1.06}, "structure": {"cell": {"a": 13.411, "b": 7.923, "c": 8.559, "beta": 119.11}, "sites": [["Rb", "4i", 0.2265, 0, 0.7223], ["Au", "2a", 0, 0, 0], ["Au", "2d", 0, 0.5, 0.5], ["I", "4i", 0.2221, 0, 0.1485], ["I", "8j", 0.0355, 0.2625, 0.3094]], "relaxed_in": "r²SCAN+rVV10", "starting_structure": "a measured one from the Crystallography Open Database"}, "notes_on_the_results": {"notes": ["The DFT code calculated the crystal as relaxed in r²SCAN+rVV10, with no atom moved, and made its orbitals self-consistent in the dielectric-dependent hybrid DD-RSH-CAM. Here its share of exact exchange falls from 100% at short range to 11.2% at long range, and the rest is PBE's. The share is half way down when two electrons are 0.45 Å apart.", "The share at long range is the inverse of the electronic permittivity, which by perturbation theory in r²SCAN is 8.91, the mean of the principal values 4.45, 10.15 and 12.13. One share is a rough description of screening that differs so much by direction.", "The inverse range, μ = 1.06 Å⁻¹, is fitted to the screening, as calculated at 1662 wavevectors in the random-phase approximation on r²SCAN's bands.", "Band gap in DD-RSH-CAM, without spin–orbit coupling: 1.04 eV, indirect, from a point near k = (0.67, 0, −0.44) to a point near k = (0, 0.5, 0). The least direct gap is 1.12 eV, at a point near k = (0.01, 0.48, 0). Here k is in the reciprocal axes of the conventional cell.", "The gap with the coupling isn't given. With the coupling, r²SCAN's gap is 0.51 eV, but it may be one between inverted bands, which this hybrid would misjudge. In an ordinary gap the coupling makes about the same change in r²SCAN and in the hybrid, and that couldn't be shown here."], "on_the_method": {"caveats": ["The gap with the coupling isn't given. With the coupling, r²SCAN's gap is 0.51 eV, but it may be one between inverted bands, which this hybrid would misjudge."]}}, "run_times": {"this_calculation": ["r²SCAN DFPT permittivity and Born charges with their ground state (10 atoms, 100 k-points, 288-point k-mesh for the density and further k-points of its own for the field's response): 4.2 min on 16 vCPUs (AMD EPYC).", "RPA@r²SCAN dielectric matrix at one q-point with its ground state (10 atoms, 1 k-point, 1,657 empty bands, 150 eV screening cutoff): 49 s on 16 vCPUs (AMD EPYC).", "DD-RSH-CAM single point (10 atoms, 48 k-points): 81 s on 32 vCPUs (AMD EPYC).", "DD-RSH-CAM's screened stand-in single point with band energies (10 atoms, 48 k-points, bands at 9 k-points): 3.1 min on 32 vCPUs (AMD EPYC).", "r²SCAN+SOC single point with band energies (10 atoms, 36 k-points, with a search for the band edges over many further k-points): 21 s on 16 vCPUs (AMD EPYC).", "Together these used 3.8 vCPU-hours."]}}